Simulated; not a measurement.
{"formula": "MgHg2CdTe4", "space_group": "I-42m", "property": "point defect", "of": {"defect": "Mg vacancy"}, "method": {"name": "DD-RSH-CAM supercell at one k-point, with the atoms held where r²SCAN+rVV10 left them after a search in PBEsol, and corrected for its size", "program": "VASP 6.6.1, with our DFT code for the band gap and the permittivities, and pydefect 0.10.1 for the correction", "known_error": "This sort of defect wasn't checked systematically, but donors' levels deeper than 0.1 eV were 0.4 eV from measured ones on average, and anion vacancies' 0.2 eV."}, "notes": ["Charges from +4 to −2 were calculated, in a supercell of 48 atoms whose images lie 12.2 Å apart. There, at one mean-value k-point, away from Γ, VASP relaxed 23 defect structures with PBEsol, and then, with r²SCAN+rVV10, the best at each charge that the defect held. A relaxation stops, often at its first step in the second functional, once it is predicted to gain under 4 meV more in the first or 8 meV in the second, and that gain is counted. One that runs out of steps may have up to 50 meV left. The size correction (after Kumagai and Oba) uses a static permittivity of 13.0 to 15.5 by axis.", "VASP then ran DD-RSH-CAM on six of the defect's structures and on the perfect cell, with the atoms held. Those are the states that were stable in r²SCAN or might become so, and the hybrid hasn't tested any other charge. The valence-band top is the perfect cell's highest level, moved by r²SCAN's step from its k-point to the true top, and the gap of 1.4 eV is DD-RSH-CAM's by our DFT code. These values leave out spin–orbit coupling, which narrows the ground state's gap by 0.24 eV. DD-RSH-CAM's share of exact exchange falls from 100% at short range to 11% at long range, which is the inverse of the crystal's electronic permittivity, and is half way between at 0.4 Å.", "The remaining notes are on the crystal's structure and ground state.", "The ground state's two gaps alone don't show whether spin–orbit coupling has inverted the bands.", "Without spin–orbit coupling, a narrow gap in r²SCAN+rVV10 of a compound of Sb, Te, Hg or Tl can be too wide as well as too narrow.", "With spin–orbit coupling a gap in r²SCAN+rVV10 is usually too narrow, unless the bands are inverted, so it needn't be nearer the real one than the gap without."], "caution": "Some of these results are doubtful; see the notes after them.", "structure": {"cell": {"a": 6.513, "c": 12.954}, "sites": [["Mg", "2a", 0, 0, 0], ["Hg", "4d", 0, 0.5, 0.25], ["Cd", "2b", 0, 0, 0.5], ["Te", "8i", 0.2475, 0.2475, 0.1231]], "relaxed_in": "r²SCAN+rVV10", "starting_structure": "a calculated one from the Alexandria database"}, "values": {"host_band_gap_eV": 1.42, "stable_charges": [3, 2, 0, -2], "transition_levels": [{"charges": "+3/+2", "above_valence_band_eV": 0.03, "below_conduction_band_eV": 1.39}, {"charges": "+2/0", "above_valence_band_eV": 0.37, "below_conduction_band_eV": 1.06}, {"charges": "0/-2", "above_valence_band_eV": 0.64, "below_conduction_band_eV": 0.78}]}, "ground_state": {"method": "r²SCAN+rVV10", "program": "our DFT code", "energy_above_hull_meV_per_atom": 11, "magnetic_order": "none"}, "notes_on_the_results": {"notes": ["As the Fermi level rises through the gap, the defect's charge goes from +3 to +2, then 0, then −2. (+3/+2) lies 0.03 eV above the valence-band top and 1.39 eV below the conduction-band bottom. (+2/0) lies 0.37 eV above the valence-band top and 1.06 eV below the conduction-band bottom. It takes more than one electron at once (negative U), and there the charge +1 lies 0.95 eV higher. (0/−2) lies 0.64 eV above the valence-band top and 0.78 eV below the conduction-band bottom. It takes more than one electron at once (negative U), and there the charge −1 lies 0.53 eV higher by a hydrogen-like estimate.", "Counting from the valence-band top, the study from r²SCAN+rVV10's energies, in HSE06's gap of 1.1 eV, has (+2/0) at 0.16 eV; (0/−2) at 0.42 eV. That puts (+2/0) 0.96 eV and (0/−2) 0.69 eV below HSE06's conduction-band bottom.", "At a charge of −2, its 4 nearest Te (at first 2.78 Å away) move about 0.35 Å inwards. At a charge of 0, its 4 nearest Te (at first 2.78 Å away) move by 0.3 to 0.6 Å inwards, and two Te have formed a bond of 2.84 Å. At a charge of +2, one Te atom nearby moves 1.9 Å towards the site, and then has 2 Te at 2.82 Å and 1 Cd at 3.04 Å. At a charge of +3, with one unpaired electron and 86% of the atoms' spin on four Te, one Te atom nearby moves 3.0 Å, into the empty site, and then has 3 Te at 2.85 to 2.91 Å.", "At a charge of +2, DD-RSH-CAM leaves a force of 0.7 eV/Å, net of any in the perfect cell, on an atom, so that state might gain up to some tenths of an eV by relaxing.", "At a charge of 0 or above, the vacancy's holes can bond the anions around it in many ways. So further starting structures brought those anions together, or moved one towards the empty site. The most promising new structures, if any, were also relaxed in r²SCAN+rVV10, and count where it finds them clearly lower. A still lower one isn't ruled out. That near the valence-band top, and at so high a charge, (+3/+2) may not lie in the gap at all, given the error of the correction for the cell's size.", "At a charge of +3 it has in effect become Te on Mg's site beside a vacancy of Te. No barrier to that change was calculated, so a plain vacancy may persist, with other levels. Only the nearest neighbours are listed, so longer bonds may be left out."]}, "run_times": {"this_property": ["Our DFT code, r²SCAN DFPT permittivity and Born charges with their ground state (8 atoms, 147 k-points, further k-points of its own for the field's response): 44 s on 16 vCPUs (AMD EPYC).", "Our DFT code, RPA@r²SCAN dielectric matrix at one q-point with its ground state (8 atoms, 4 k-points, 1,146 empty bands, 150 eV screening cutoff): 25 s on 16 vCPUs (AMD EPYC).", "Our DFT code, DD-RSH-CAM single point (8 atoms, 75 k-points): 79 s on 16 vCPUs (AMD EPYC).", "Our DFT code, r²SCAN single point, 2 runs (8 atoms): 9 s (32 k-points) and 15 s (147 k-points) on 4 vCPUs (AMD EPYC).", "Our DFT code, r²SCAN single point with band energies, 3 runs (8 atoms, 75 k-points): from 11 s (bands at 3 k-points) to 27 s (bands at 61 k-points) on 4 vCPUs (AMD EPYC), summing to 50 s.", "Our DFT code, HSE06 single point (8 atoms, 75 k-points): 44 s on 16 vCPUs (AMD EPYC).", "Our DFT code, r²SCAN DFPT Γ-point phonons, permittivity and Born charges with their ground state (8 atoms, 147 k-points, further k-points of its own for the field's response): 89 s on 16 vCPUs (AMD EPYC).", "pydefect, finite-size charge corrections, 27 runs: 2 to 4 s each on 4 vCPUs, summing to 66 s.", "Its runs, timed or not, include those on the perfect crystal, and the semilocal search for the defect's structures."]}}